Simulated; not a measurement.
{"material": "Re on 4H-SiC(000-1)", "family": "contacts to silicon carbide", "design": {"semiconductor": "4H-SiC", "face": "(000-1)", "contact": "Re"}, "name": "Re on 4H-SiC(000-1)", "semiconductor": "4H-SiC", "semiconductor_face": "(000-1)", "contact": "Re", "contact_structure": "hcp", "contact_space_group": "P6_3/mmc", "spin": "none, so any magnetic order is left out", "terminating_element": null, "segregated_element": null, "method": "Periodic cells of alternating semiconductor and contact, each with two interfaces and its own orientation of the contact, which takes the strain. The learned potential PET-MAD chose each cell's endings and arrangement. Our DFT code then relaxed all but the semiconductor's middle in r²SCAN (PAW, 480 eV). A barrier joins r²SCAN's Fermi level to the bulk's HSE06 band edges through the electrostatic potential in that middle, with spin–orbit coupling in the valence edge. It is the named face's, and the interface energy is the mean of that face's and the opposite one's. The interface energy is against the bulk semiconductor and the strained contact, whose strain energy is the learned potential's, at the chemical potentials given, which are in the middle of any range that is left free, and against the pure element for any added atoms. That with no reservoir has each cell at the potentials that favour it least, of those that the two crystals allow. A relaxation has settled once its forces are under 0.12 eV/Å and the next step promises under 0.03 eV, or once they are under 0.35 eV/Å and two steps have gained under 0.03 eV.", "check_against_measurements": {"summary": "This method failed its comparison with measurements on such contacts. Against 8 published barriers of cleanly laid or reacted contacts on bare 6H-SiC, it was 0.39 eV off (root mean square), and 0.18 eV too high on average. Seven more, on oxygen-covered 3C-SiC, were 0.71 eV too low. Over all 15, the difference between two contacts was 0.51 eV off, which is worse than the 0.41 eV of predicting none, and had the right sign in only 12 of 23 pairs that differ by 0.2 eV or more. Most compounds, and interface energies, are unchecked. The calculated gaps are 0.11 to 0.14 eV under the measured ones in Hara's thesis (Kyoto University). So these values are this method's, and aren't known to be a real contact's.", "properties": {}}, "notes": ["on this polar face the barrier is rough, as the potential's slope in the semiconductor's middle is followed in a straight line to the face", "every interface is clean and at 0 K; the search lets the outer 3 to 4 Å of each crystal mix, which for a reactive metal can take up most or all of the contact, as that may be only 11 Å thick", "the search is short and can miss the lowest arrangement, and the barriers have no image lowering or band bending", "the k-mesh is shifted to leave out the zone's centre, so states at a band's very edge aren't sampled; a negative barrier means that the Fermi level lies in the band, and its size is rough", "VASP supplied the band edges' small steps from the k-mesh to the true extrema, and the spin–orbit shift", "the search could add or remove outer atoms, so the element that meets the contact needn't be the one that usually ends this face"], "electron_barrier_eV": 1.26, "hole_barrier_eV": 1.88, "hse06_band_gap_eV": 3.14, "interface_energy_J_per_m2": 1.88, "interface_energy_with_no_reservoir_J_per_m2": 2.18, "values_are": "means over the cells", "cells_without_a_result": 0, "barrier_standard_error_eV": 0.2, "barrier_standard_error_is": "from these cells' scatter", "chemical_potentials_against_the_elements_eV": {"Si": -0.36, "C": -0.36, "Re": 0.0}, "cells": [{"contact_face": "(10-11)", "contact_strains_percent": [2.7, 0.0], "area_angstrom2": 57.4, "formula": "C52Re56Si56", "electron_barrier_eV": 0.94, "hole_barrier_eV": 2.2, "interface_energy_J_per_m2": 1.71, "rough_electron_barrier_at_the_opposite_face_eV": 1.7, "k_mesh": [6, 4, 1], "largest_force_eV_per_angstrom": 0.085, "relaxation_settled": true, "thickest_mixed_layer_angstrom": 0.0, "contact_atoms": 56, "contact_atoms_over_3.6_angstrom_from_the_semiconductors": 32, "structure_from_the_learned_potential": {"lattice_angstrom": [[4.614, 2.664, 0.0], [-7.689, 7.991, 0.0], [0.878, 2.015, 34.335]], "species": ["Re", "Re", "Re", "Re", "Re", "Re", "Re", "Re", "Re", "Re", "Re", "Re", "Re", "Re", "Re", "Re", "C", "C", "C", "Si", "Si", "Si", "Si", "Si", "Si", "Si", "C", "C", "C", "C", "C", "C", "C", "Si", "Si", "Si", "Si", "Si", "Si", "Si", "C", "C", "C", "C", "C", "C", "C", "Si", "Si", "Si", "Si", "Si", "Si", "Si", "C", "C", "C", "C", "C", "C", "C", "Si", "Si", "Si", "Si", "Si", "Si", "Si", "C", "C", "C", "C", "C", "C", "C", "Si", "Si", "Si", "Si", "Si", "Si", "Si", "C", "C", "C", "C", "C", "C", "C", "Si", "Si", "Si", "Si", "Si", "Si", "Si", "C", "C", "C", "C", "C", "C", "C", "Si", "Si", "Si", "Si", "Si", "Si", "Si", "C", "C", "C", "C", "C", "C", "C", "Si", "Si", "Si", "Si", "Si", "Si", "Si", "Re", "Re", "Re", "Re", "Re", "Re", "Re", "Re", "Re", "Re", "Re", "Re", "Re", "Re", "Re", "Re", "Re", "Re", "Re", "Re", "Re", "Re", "Re", "Re", "Re", "Re", "Re", "Re", "Re", "Re", "Re", "Re", "Re", "Re", "Re", "Re", "Re", "Re", "Re", "Re"], "cartesian_positions_angstrom": [[3.267, 2.218, -12.625], [1.292, 4.222, -12.612], [-2.471, 8.219, -12.571], [-0.561, 6.237, -12.585], [-6.392, 8.208, -12.351], [-0.649, 2.237, -12.289], [-4.421, 6.266, -12.198], [-2.546, 4.262, -12.165], [1.54, 2.364, -10.575], [-4.272, 8.402, -10.47], [-2.255, 6.39, -10.459], [-0.449, 4.386, -10.453], [4.12, 3.08, -10.278], [2.098, 5.016, -10.242], [-1.72, 9.145, -10.24], [0.313, 6.996, -10.166], [-0.482, 2.445, -10.07], [-4.261, 6.385, -9.818], [-6.161, 8.544, -9.553], [-1.582, 6.216, -8.002], [-3.055, 3.547, -7.934], [-3.096, 8.871, -7.919], [-0.009, 3.596, -7.935], [3.109, 3.515, -7.907], [-4.605, 6.244, -7.834], [-6.152, 8.865, -7.749], [-0.018, 7.1, -7.333], [1.552, 4.434, -7.287], [-1.549, 4.462, -7.274], [-3.079, 7.112, -7.23], [-4.61, 9.759, -7.205], [-0.003, 1.812, -7.241], [-6.16, 7.079, -7.194], [-0.008, 1.796, -5.35], [-6.158, 7.088, -5.316], [-4.606, 9.772, -5.329], [-0.002, 7.093, -5.381], [-3.071, 7.106, -5.349], [1.546, 4.44, -5.369], [-1.54, 4.449, -5.373], [1.532, 0.889, -4.718], [-4.608, 6.202, -4.725], [-3.079, 8.873, -4.701], [-3.076, 3.553, -4.742], [-1.534, 6.218, -4.731], [3.075, 3.56, -4.716], [-0.0, 3.568, -4.728], [1.538, 0.888, -2.832], [-4.614, 6.215, -2.832], [-3.076, 8.879, -2.832], [-3.076, 3.552, -2.832], [-1.538, 6.215, -2.832], [3.076, 3.552, -2.832], [0.0, 3.552, -2.832], [-4.614, 7.991, -2.209], [-3.076, 5.327, -2.209], [-1.538, 7.991, -2.209], [-1.538, 2.664, -2.209], [0.0, 5.327, -2.209], [0.0, 0.0, -2.209], [1.538, 2.664, -2.209], [-4.614, 7.991, -0.315], [-3.076, 5.327, -0.315], [-1.538, 7.991, -0.315], [-1.538, 2.664, -0.315], [0.0, 5.327, -0.315], [0.0, 0.0, -0.315], [1.538, 2.664, -0.315], [1.538, 0.888, 0.315], [-4.614, 6.215, 0.315], [-3.076, 8.879, 0.315], [-3.076, 3.552, 0.315], [-1.538, 6.215, 0.315], [3.076, 3.552, 0.315], [0.0, 3.552, 0.315], [1.538, 0.888, 2.203], [-4.614, 6.215, 2.203], [-3.076, 8.879, 2.203], [-3.076, 3.552, 2.203], [-1.538, 6.215, 2.203], [3.076, 3.552, 2.203], [0.0, 3.552, 2.203], [0.0, 1.776, 2.826], [-6.152, 7.103, 2.826], [-4.614, 9.767, 2.826], [0.0, 7.103, 2.826], [-3.076, 7.103, 2.826], [1.538, 4.44, 2.826], [-1.538, 4.44, 2.826], [-0.003, 1.769, 4.724], [-6.149, 7.109, 4.714], [-4.617, 9.76, 4.724], [0.008, 7.104, 4.701], [-3.072, 7.115, 4.706], [1.532, 4.428, 4.718], [-1.543, 4.442, 4.716], [1.533, 0.883, 5.391], [-4.607, 6.215, 5.33], [-3.064, 8.888, 5.361], [-3.077, 3.539, 5.35], [-1.533, 6.238, 5.335], [3.074, 3.539, 5.359], [-0.018, 3.545, 5.368], [-4.594, 6.211, 7.194], [-1.528, 6.266, 7.205], [-3.08, 3.52, 7.226], [3.064, 3.525, 7.237], [-3.041, 8.902, 7.244], [-0.053, 3.533, 7.255], [-6.163, 8.862, 7.297], [-3.046, 5.319, 7.769], [-4.561, 7.981, 7.816], [1.508, 2.665, 7.857], [-0.034, 5.34, 7.837], [-1.586, 2.606, 7.905], [-1.502, 8.046, 7.922], [4.592, 2.654, 7.95], [-2.758, 5.312, 9.587], [-4.33, 7.774, 9.639], [1.406, 2.912, 9.704], [-0.35, 5.356, 9.688], [-1.784, 2.302, 9.807], [-1.343, 8.351, 9.862], [4.51, 2.64, 9.889], [0.053, 1.966, 11.386], [-3.933, 6.029, 11.41], [-1.855, 4.035, 11.419], [-5.841, 8.004, 11.436], [-3.173, 8.684, 11.535], [0.819, 4.662, 11.58], [-1.244, 6.672, 11.598], [2.711, 2.681, 11.725], [-3.755, 4.135, 13.293], [-1.782, 2.168, 13.384], [-5.697, 6.148, 13.384], [0.124, 0.165, 13.45], [-2.981, 6.875, 13.745], [-4.912, 8.866, 13.754], [-1.023, 4.91, 13.758], [0.871, 2.886, 13.763], [1.059, 5.032, 15.472], [-0.865, 7.025, 15.49], [-2.801, 9.002, 15.492], [2.964, 3.019, 15.478], [-0.914, 3.072, 15.829], [-2.86, 5.045, 15.79], [-4.773, 7.048, 15.827], [1.017, 1.082, 15.858], [-0.76, 5.196, 17.546], [-2.664, 7.183, 17.561], [-4.577, 9.187, 17.572], [1.176, 3.212, 17.557], [-2.714, 3.258, 17.911], [-4.61, 5.265, 17.93], [-6.546, 7.222, 17.918], [-0.797, 1.234, 17.906], [-2.514, 5.394, 19.676], [-4.443, 7.391, 19.688], [1.32, 1.386, 19.618], [-0.605, 3.386, 19.627], [0.107, 6.107, 19.985], [-1.817, 8.067, 20.01], [-3.697, 10.081, 20.004], [2.038, 4.114, 19.981]]}, "structure_relaxed_in_r2scan": {"lattice_angstrom": [[4.614, 2.664, 0.0], [-7.689, 7.991, 0.0], [0.934, 2.122, 34.423]], "species": ["Re", "Re", "Re", "Re", "Re", "Re", "Re", "Re", "Re", "Re", "Re", "Re", "Re", "Re", "Re", "Re", "C", "C", "C", "Si", "Si", "Si", "Si", "Si", "Si", "Si", "C", "C", "C", "C", "C", "C", "C", "Si", "Si", "Si", "Si", "Si", "Si", "Si", "C", "C", "C", "C", "C", "C", "C", "Si", "Si", "Si", "Si", "Si", "Si", "Si", "C", "C", "C", "C", "C", "C", "C", "Si", "Si", "Si", "Si", "Si", "Si", "Si", "C", "C", "C", "C", "C", "C", "C", "Si", "Si", "Si", "Si", "Si", "Si", "Si", "C", "C", "C", "C", "C", "C", "C", "Si", "Si", "Si", "Si", "Si", "Si", "Si", "C", "C", "C", "C", "C", "C", "C", "Si", "Si", "Si", "Si", "Si", "Si", "Si", "C", "C", "C", "C", "C", "C", "C", "Si", "Si", "Si", "Si", "Si", "Si", "Si", "Re", "Re", "Re", "Re", "Re", "Re", "Re", "Re", "Re", "Re", "Re", "Re", "Re", "Re", "Re", "Re", "Re", "Re", "Re", "Re", "Re", "Re", "Re", "Re", "Re", "Re", "Re", "Re", "Re", "Re", "Re", "Re", "Re", "Re", "Re", "Re", "Re", "Re", "Re", "Re"], "cartesian_positions_angstrom": [[3.217, 2.122, -12.658], [1.259, 4.168, -12.635], [-2.577, 8.106, -12.628], [-0.641, 6.145, -12.638], [-6.472, 8.074, -12.425], [-0.699, 2.127, -12.358], [-4.562, 6.063, -12.373], [-2.646, 4.111, -12.295], [1.482, 2.258, -10.645], [-4.307, 8.23, -10.507], [-2.379, 6.286, -10.537], [-0.515, 4.257, -10.54], [4.037, 2.981, -10.331], [1.992, 4.899, -10.265], [-1.767, 9.022, -10.355], [0.134, 6.941, -10.281], [-0.574, 2.33, -10.186], [-4.327, 6.279, -9.604], [-6.208, 8.451, -9.629], [-1.607, 6.232, -7.999], [-3.076, 3.551, -7.963], [-3.105, 8.838, -7.912], [-0.036, 3.61, -7.971], [3.098, 3.485, -7.912], [-4.578, 6.239, -7.772], [-6.163, 8.839, -7.8], [-0.018, 7.078, -7.297], [1.543, 4.425, -7.308], [-1.571, 4.462, -7.285], [-3.065, 7.115, -7.169], [-4.625, 9.734, -7.216], [-0.014, 1.802, -7.282], [-6.17, 7.066, -7.195], [-0.008, 1.792, -5.375], [-6.162, 7.086, -5.321], [-4.613, 9.759, -5.338], [-0.005, 7.082, -5.371], [-3.063, 7.108, -5.322], [1.543, 4.435, -5.378], [-1.549, 4.447, -5.38], [1.526, 0.888, -4.718], [-4.61, 6.2, -4.716], [-3.084, 8.878, -4.69], [-3.076, 3.543, -4.735], [-1.535, 6.208, -4.711], [3.076, 3.552, -4.727], [-0.005, 3.561, -4.736], [1.538, 0.888, -2.832], [-4.614, 6.215, -2.832], [-3.076, 8.879, -2.832], [-3.076, 3.552, -2.832], [-1.538, 6.215, -2.832], [3.076, 3.552, -2.832], [0.0, 3.552, -2.832], [-4.614, 7.991, -2.209], [-3.076, 5.327, -2.209], [-1.538, 7.991, -2.209], [-1.538, 2.664, -2.209], [0.0, 5.327, -2.209], [0.0, 0.0, -2.209], [1.538, 2.664, -2.209], [-4.614, 7.991, -0.315], [-3.076, 5.327, -0.315], [-1.538, 7.991, -0.315], [-1.538, 2.664, -0.315], [0.0, 5.327, -0.315], [0.0, 0.0, -0.315], [1.538, 2.664, -0.315], [1.538, 0.888, 0.315], [-4.614, 6.215, 0.315], [-3.076, 8.879, 0.315], [-3.076, 3.552, 0.315], [-1.538, 6.215, 0.315], [3.076, 3.552, 0.315], [0.0, 3.552, 0.315], [1.538, 0.888, 2.203], [-4.614, 6.215, 2.203], [-3.076, 8.879, 2.203], [-3.076, 3.552, 2.203], [-1.538, 6.215, 2.203], [3.076, 3.552, 2.203], [0.0, 3.552, 2.203], [0.0, 1.776, 2.826], [-6.152, 7.103, 2.826], [-4.614, 9.767, 2.826], [0.0, 7.103, 2.826], [-3.076, 7.103, 2.826], [1.538, 4.44, 2.826], [-1.538, 4.44, 2.826], [-0.004, 1.767, 4.727], [-6.148, 7.109, 4.717], [-4.615, 9.76, 4.728], [0.009, 7.107, 4.703], [-3.07, 7.118, 4.71], [1.53, 4.427, 4.724], [-1.545, 4.443, 4.72], [1.534, 0.882, 5.387], [-4.604, 6.216, 5.328], [-3.063, 8.89, 5.358], [-3.08, 3.538, 5.35], [-1.53, 6.24, 5.33], [3.074, 3.539, 5.355], [-0.023, 3.545, 5.368], [-4.583, 6.219, 7.198], [-1.52, 6.272, 7.202], [-3.078, 3.52, 7.235], [3.065, 3.522, 7.238], [-3.037, 8.906, 7.251], [-0.056, 3.529, 7.26], [-6.164, 8.858, 7.302], [-3.03, 5.325, 7.761], [-4.553, 7.981, 7.819], [1.506, 2.665, 7.849], [-0.039, 5.339, 7.843], [-1.593, 2.596, 7.905], [-1.49, 8.055, 7.914], [4.588, 2.655, 7.949], [-2.744, 5.345, 9.575], [-4.348, 7.791, 9.648], [1.394, 2.857, 9.694], [-0.34, 5.351, 9.696], [-1.799, 2.301, 9.817], [-1.349, 8.328, 9.862], [4.507, 2.644, 9.898], [0.044, 1.996, 11.401], [-3.902, 6.036, 11.418], [-1.885, 4.048, 11.414], [-5.829, 8.002, 11.438], [-3.159, 8.686, 11.544], [0.8, 4.664, 11.592], [-1.211, 6.678, 11.597], [2.7, 2.694, 11.689], [-3.761, 4.127, 13.327], [-1.795, 2.16, 13.385], [-5.695, 6.141, 13.387], [0.123, 0.173, 13.463], [-3.0, 6.849, 13.687], [-4.921, 8.839, 13.706], [-1.052, 4.87, 13.722], [0.848, 2.857, 13.734], [1.068, 5.057, 15.495], [-0.852, 7.053, 15.504], [-2.784, 9.039, 15.515], [2.977, 3.043, 15.502], [-0.938, 3.039, 15.819], [-2.871, 5.023, 15.787], [-4.794, 7.023, 15.795], [0.99, 1.048, 15.834], [-0.745, 5.226, 17.569], [-2.666, 7.204, 17.57], [-4.577, 9.221, 17.58], [1.186, 3.246, 17.583], [-2.746, 3.21, 17.906], [-4.659, 5.204, 17.9], [-6.585, 7.188, 17.894], [-0.821, 1.203, 17.899], [-2.517, 5.413, 19.672], [-4.431, 7.423, 19.68], [1.343, 1.416, 19.65], [-0.601, 3.406, 19.663], [0.072, 6.055, 19.99], [-1.832, 8.034, 19.983], [-3.724, 10.063, 19.986], [2.017, 4.078, 19.991]]}}, {"contact_face": "(10-10)", "contact_strains_percent": [3.4, -3.4], "area_angstrom2": 24.6, "formula": "C24Re24Si27", "electron_barrier_eV": 1.2, "hole_barrier_eV": 1.94, "interface_energy_J_per_m2": 1.93, "rough_electron_barrier_at_the_opposite_face_eV": 1.26, "k_mesh": [6, 6, 1], "largest_force_eV_per_angstrom": 0.335, "relaxation_settled": true, "thickest_mixed_layer_angstrom": 0.0, "contact_atoms": 24, "contact_atoms_over_3.6_angstrom_from_the_semiconductors": 16, "structure_from_the_learned_potential": {"lattice_angstrom": [[4.614, 2.664, 0.0], [-4.614, 2.664, 0.0], [3.427, 0.623, 36.382]], "species": ["Re", "Re", "Re", "Re", "Re", "Re", "Re", "Re", "Si", "Si", "Si", "C", "C", "C", "Si", "Si", "Si", "C", "C", "C", "Si", "Si", "Si", "C", "C", "C", "Si", "Si", "Si", "C", "C", "C", "Si", "Si", "Si", "C", "C", "C", "Si", "Si", "Si", "C", "C", "C", "Si", "Si", "Si", "C", "C", "C", "Si", "Si", "Si", "C", "C", "C", "Si", "Si", "Si", "Re", "Re", "Re", "Re", "Re", "Re", "Re", "Re", "Re", "Re", "Re", "Re", "Re", "Re", "Re", "Re"], "cartesian_positions_angstrom": [[-2.98, 3.548, -15.445], [-0.651, 2.214, -15.385], [1.663, 3.592, -14.616], [-0.692, 4.847, -14.617], [0.565, 1.506, -13.073], [-1.852, 2.901, -13.02], [0.375, 4.03, -12.307], [2.894, 3.069, -12.276], [-1.586, 2.701, -10.497], [1.511, 2.61, -10.334], [0.041, 0.046, -10.321], [-1.543, 0.91, -9.807], [-0.019, 3.548, -9.794], [-3.067, 3.551, -9.682], [-0.004, 3.555, -7.883], [3.072, 3.555, -7.888], [-3.067, 3.55, -7.829], [-0.007, 1.78, -7.259], [1.538, 4.43, -7.253], [-1.529, 4.448, -7.251], [-0.005, 1.78, -5.352], [1.538, 4.436, -5.351], [-1.534, 4.445, -5.35], [1.537, 0.889, -4.731], [-1.538, 0.89, -4.721], [-0.001, 3.554, -4.722], [1.538, 0.888, -2.832], [-1.538, 0.888, -2.832], [0.0, 3.552, -2.832], [-1.538, 2.664, -2.209], [0.0, 0.0, -2.209], [1.538, 2.664, -2.209], [-1.538, 2.664, -0.315], [0.0, 0.0, -0.315], [1.538, 2.664, -0.315], [1.538, 0.888, 0.315], [-1.538, 0.888, 0.315], [0.0, 3.552, 0.315], [1.538, 0.888, 2.203], [-1.538, 0.888, 2.203], [0.0, 3.552, 2.203], [0.0, 1.776, 2.826], [1.538, 4.44, 2.826], [-1.538, 4.44, 2.826], [0.002, 1.775, 4.723], [1.536, 4.438, 4.717], [-1.537, 4.442, 4.717], [1.55, 0.881, 5.354], [-1.541, 0.895, 5.356], [-0.007, 3.551, 5.356], [-3.061, 3.542, 7.238], [-1.547, 0.895, 7.244], [-0.014, 3.552, 7.244], [1.528, 2.66, 7.818], [-0.003, 0.007, 7.819], [-1.533, 2.658, 7.95], [0.069, 0.308, 9.667], [1.309, 2.452, 9.668], [-1.155, 2.446, 9.869], [0.325, 4.001, 11.372], [2.851, 3.048, 11.374], [-1.863, 2.853, 12.219], [0.559, 1.45, 12.227], [1.601, 3.506, 13.776], [-0.702, 4.846, 13.776], [-0.708, 2.18, 14.541], [-3.019, 3.51, 14.596], [2.77, 2.851, 16.163], [0.451, 4.159, 16.163], [-1.848, 2.84, 16.976], [0.457, 1.504, 16.976], [1.612, 3.506, 18.557], [-0.697, 4.837, 18.556], [-2.998, 3.515, 19.364], [-0.703, 2.162, 19.362]]}, "structure_relaxed_in_r2scan": {"lattice_angstrom": [[4.614, 2.664, 0.0], [-4.614, 2.664, 0.0], [3.474, 0.69, 36.503]], "species": ["Re", "Re", "Re", "Re", "Re", "Re", "Re", "Re", "Si", "Si", "Si", "C", "C", "C", "Si", "Si", "Si", "C", "C", "C", "Si", "Si", "Si", "C", "C", "C", "Si", "Si", "Si", "C", "C", "C", "Si", "Si", "Si", "C", "C", "C", "Si", "Si", "Si", "C", "C", "C", "Si", "Si", "Si", "C", "C", "C", "Si", "Si", "Si", "C", "C", "C", "Si", "Si", "Si", "Re", "Re", "Re", "Re", "Re", "Re", "Re", "Re", "Re", "Re", "Re", "Re", "Re", "Re", "Re", "Re"], "cartesian_positions_angstrom": [[-3.011, 3.514, -15.566], [-0.737, 2.157, -15.49], [1.579, 3.436, -14.682], [-0.682, 4.818, -14.694], [0.534, 1.429, -13.154], [-1.884, 2.832, -13.092], [0.318, 3.999, -12.341], [2.824, 3.006, -12.436], [-1.582, 2.703, -10.526], [1.553, 2.659, -10.351], [0.026, 0.076, -10.351], [-1.527, 0.945, -9.746], [-0.012, 3.566, -9.801], [-3.06, 3.577, -9.709], [0.007, 3.567, -7.889], [3.088, 3.577, -7.866], [-3.06, 3.567, -7.85], [0.012, 1.798, -7.243], [1.542, 4.449, -7.245], [-1.519, 4.459, -7.246], [0.005, 1.788, -5.351], [1.541, 4.444, -5.352], [-1.528, 4.449, -5.352], [1.544, 0.895, -4.723], [-1.533, 0.896, -4.719], [0.005, 3.559, -4.715], [1.538, 0.888, -2.832], [-1.538, 0.888, -2.832], [0.0, 3.552, -2.832], [-1.538, 2.664, -2.209], [0.0, 0.0, -2.209], [1.538, 2.664, -2.209], [-1.538, 2.664, -0.315], [0.0, 0.0, -0.315], [1.538, 2.664, -0.315], [1.538, 0.888, 0.315], [-1.538, 0.888, 0.315], [0.0, 3.552, 0.315], [1.538, 0.888, 2.203], [-1.538, 0.888, 2.203], [0.0, 3.552, 2.203], [0.0, 1.776, 2.826], [1.538, 4.44, 2.826], [-1.538, 4.44, 2.826], [0.002, 1.774, 4.726], [1.536, 4.438, 4.719], [-1.537, 4.441, 4.719], [1.55, 0.88, 5.35], [-1.542, 0.893, 5.352], [-0.007, 3.552, 5.353], [-3.059, 3.54, 7.239], [-1.544, 0.893, 7.245], [-0.009, 3.55, 7.245], [1.529, 2.654, 7.817], [0.002, 0.009, 7.816], [-1.529, 2.656, 7.944], [0.038, 0.278, 9.673], [1.316, 2.488, 9.674], [-1.135, 2.429, 9.864], [0.292, 3.989, 11.382], [2.842, 3.08, 11.38], [-1.847, 2.839, 12.261], [0.586, 1.441, 12.198], [1.585, 3.441, 13.762], [-0.653, 4.9, 13.756], [-0.721, 2.208, 14.53], [-3.024, 3.512, 14.644], [2.795, 2.875, 16.151], [0.442, 4.133, 16.161], [-1.847, 2.831, 16.981], [0.457, 1.519, 16.978], [1.624, 3.518, 18.573], [-0.705, 4.812, 18.583], [-2.99, 3.541, 19.394], [-0.717, 2.135, 19.401]]}}, {"contact_face": "(0001)", "contact_strains_percent": [-1.7, -1.7], "area_angstrom2": 57.4, "formula": "C56Re53Si63", "electron_barrier_eV": 1.63, "hole_barrier_eV": 1.51, "interface_energy_J_per_m2": 2.0, "rough_electron_barrier_at_the_opposite_face_eV": 1.73, "k_mesh": [4, 4, 1], "largest_force_eV_per_angstrom": 0.087, "relaxation_settled": true, "thickest_mixed_layer_angstrom": 0.7, "contact_atoms": 53, "contact_atoms_over_3.6_angstrom_from_the_semiconductors": 33, "structure_from_the_learned_potential": {"lattice_angstrom": [[6.152, 5.327, 0.0], [-7.689, 2.664, 0.0], [0.522, -3.854, 35.686]], "species": ["Re", "Re", "Re", "Re", "Re", "Re", "Re", "Re", "Re", "Si", "Re", "Re", "Re", "Re", "Re", "Re", "Re", "Re", "Si", "Si", "Si", "Si", "Si", "Si", "Si", "C", "C", "C", "C", "C", "C", "C", "Si", "Si", "Si", "Si", "Si", "Si", "Si", "C", "C", "C", "C", "C", "C", "C", "Si", "Si", "Si", "Si", "Si", "Si", "Si", "C", "C", "C", "C", "C", "C", "C", "Si", "Si", "Si", "Si", "Si", "Si", "Si", "C", "C", "C", "C", "C", "C", "C", "Si", "Si", "Si", "Si", "Si", "Si", "Si", "C", "C", "C", "C", "C", "C", "C", "Si", "Si", "Si", "Si", "Si", "Si", "Si", "C", "C", "C", "C", "C", "C", "C", "Si", "Si", "Si", "Si", "Si", "Si", "Si", "C", "C", "C", "C", "C", "C", "C", "Si", "Si", "Si", "Si", "Si", "Si", "Si", "C", "C", "C", "C", "C", "C", "C", "Si", "Si", "Si", "Si", "Si", "Si", "Re", "Re", "Re", "Re", "Re", "Re", "Re", "Re", "Re", "Re", "Re", "Re", "Re", "Re", "Re", "Re", "Re", "Re", "Re", "Re", "Re", "Re", "Re", "Re", "Re", "Re", "Re", "Re", "Re", "Re", "Re", "Re", "Re", "Re", "Re", "Re"], "cartesian_positions_angstrom": [[-2.049, 2.944, -15.128], [0.004, 4.76, -15.127], [-2.597, 5.63, -15.123], [4.62, 5.623, -15.014], [2.037, 6.533, -15.013], [2.54, 3.84, -15.02], [0.511, 2.072, -14.94], [-0.521, 7.415, -14.953], [-4.632, 3.848, -14.938], [-1.543, 4.436, -13.045], [3.067, 5.333, -12.877], [-2.097, 7.096, -12.807], [1.03, 3.586, -12.804], [-3.576, 2.635, -12.806], [0.5, 6.185, -12.791], [-1.058, 1.792, -12.783], [-4.087, 5.344, -12.785], [-6.162, 3.548, -12.728], [6.111, 5.338, -10.446], [1.568, 2.695, -10.446], [-4.598, 2.626, -10.445], [0.028, 5.344, -10.414], [-3.099, 5.345, -10.414], [-1.539, 2.639, -10.412], [3.075, 5.33, -10.379], [-6.152, 3.553, -9.849], [-0.001, 3.562, -9.781], [-3.068, 3.553, -9.778], [-1.542, 6.212, -9.78], [3.075, 3.558, -9.715], [-1.54, 0.886, -9.716], [1.544, 6.217, -9.712], [-6.152, 3.554, -7.913], [-3.073, 3.55, -7.885], [0.004, 3.559, -7.886], [-1.543, 6.219, -7.886], [3.076, 3.553, -7.854], [-1.537, 0.891, -7.854], [1.538, 6.218, -7.852], [-1.538, 4.442, -7.26], [-4.618, 4.431, -7.26], [0.01, 1.781, -7.261], [-0.008, 7.114, -7.26], [1.534, 4.442, -7.237], [4.615, 4.439, -7.239], [-3.074, 1.782, -7.238], [0.006, 1.779, -5.361], [1.536, 4.441, -5.351], [-4.615, 4.436, -5.361], [4.616, 4.44, -5.352], [-3.074, 1.78, -5.351], [-1.537, 4.442, -5.361], [-0.003, 7.109, -5.361], [-6.151, 3.553, -4.719], [3.076, 3.55, -4.72], [-3.075, 3.555, -4.72], [-1.536, 6.216, -4.719], [-1.534, 0.89, -4.72], [-0.002, 3.552, -4.72], [1.536, 6.219, -4.72], [-6.152, 3.552, -2.832], [3.076, 3.552, -2.832], [-3.076, 3.552, -2.832], [-1.538, 6.215, -2.832], [-1.538, 0.888, -2.832], [0.0, 3.552, -2.832], [1.538, 6.215, -2.832], [-4.614, 2.664, -2.209], [-3.076, 5.327, -2.209], [-1.538, 2.664, -2.209], [0.0, 5.327, -2.209], [0.0, 0.0, -2.209], [1.538, 2.664, -2.209], [3.076, 5.327, -2.209], [-4.614, 2.664, -0.315], [-3.076, 5.327, -0.315], [-1.538, 2.664, -0.315], [0.0, 5.327, -0.315], [0.0, 0.0, -0.315], [1.538, 2.664, -0.315], [3.076, 5.327, -0.315], [-6.152, 3.552, 0.315], [3.076, 3.552, 0.315], [-3.076, 3.552, 0.315], [-1.538, 6.215, 0.315], [-1.538, 0.888, 0.315], [0.0, 3.552, 0.315], [1.538, 6.215, 0.315], [-6.152, 3.552, 2.203], [3.076, 3.552, 2.203], [-3.076, 3.552, 2.203], [-1.538, 6.215, 2.203], [-1.538, 0.888, 2.203], [0.0, 3.552, 2.203], [1.538, 6.215, 2.203], [0.0, 1.776, 2.826], [1.538, 4.44, 2.826], [-4.614, 4.44, 2.826], [4.614, 4.44, 2.826], [-3.076, 1.776, 2.826], [-1.538, 4.44, 2.826], [0.0, 7.103, 2.826], [0.006, 1.774, 4.714], [1.535, 4.445, 4.714], [-4.618, 4.436, 4.719], [4.614, 4.439, 4.732], [-3.077, 1.78, 4.719], [-1.543, 4.434, 4.714], [0.004, 7.101, 4.719], [-6.159, 3.548, 5.342], [3.063, 3.557, 5.369], [-3.075, 3.559, 5.342], [-1.538, 6.201, 5.37], [-1.527, 0.895, 5.37], [-0.0, 3.551, 5.347], [1.543, 6.209, 5.342], [-0.001, 3.55, 7.221], [3.041, 3.567, 7.257], [-1.506, 0.907, 7.257], [-1.537, 6.176, 7.257], [-3.151, 3.532, 7.238], [1.558, 6.286, 7.238], [-6.1, 3.495, 7.238], [-4.614, 2.661, 7.823], [3.102, 5.37, 7.861], [0.054, 5.31, 7.858], [-1.554, 2.717, 7.858], [-1.513, 7.944, 7.862], [1.497, 2.622, 7.858], [-3.128, 5.327, 7.862], [3.244, 5.644, 9.705], [-1.348, 7.694, 9.706], [-3.434, 5.314, 9.706], [-1.705, 3.005, 9.706], [0.374, 5.306, 9.707], [1.33, 2.35, 9.706], [4.613, 4.442, 11.403], [-0.0, 3.552, 11.419], [-2.08, 1.72, 11.686], [-0.552, 6.273, 11.684], [2.626, 2.67, 11.685], [-2.521, 4.394, 11.707], [1.986, 5.316, 11.707], [0.53, 0.954, 11.711], [-4.614, 2.665, 11.804], [-3.593, 1.471, 13.852], [-4.092, 4.146, 13.853], [-6.157, 2.375, 13.856], [-1.523, 3.238, 13.866], [3.094, 4.156, 13.868], [-1.026, 0.57, 13.87], [0.487, 5.029, 13.863], [-2.072, 5.931, 13.871], [1.034, 2.394, 13.873], [-0.001, 3.558, 16.163], [-2.561, 4.437, 16.126], [-2.05, 1.778, 16.122], [2.565, 2.668, 16.128], [-4.614, 2.667, 16.149], [2.039, 5.323, 16.115], [0.513, 0.898, 16.118], [-0.516, 6.213, 16.12], [4.611, 4.437, 16.163], [0.514, 5.035, 18.423], [-2.038, 5.912, 18.392], [-1.535, 3.259, 18.389], [3.064, 4.146, 18.394], [-4.1, 4.144, 18.406], [-3.596, 1.47, 18.379], [1.026, 2.377, 18.385], [-6.151, 2.358, 18.381], [-1.023, 0.595, 18.376]]}, "structure_relaxed_in_r2scan": {"lattice_angstrom": [[6.152, 5.327, 0.0], [-7.689, 2.664, 0.0], [0.464, -3.859, 35.686]], "species": ["Re", "Re", "Re", "Re", "Re", "Re", "Re", "Re", "Re", "Si", "Re", "Re", "Re", "Re", "Re", "Re", "Re", "Re", "Si", "Si", "Si", "Si", "Si", "Si", "Si", "C", "C", "C", "C", "C", "C", "C", "Si", "Si", "Si", "Si", "Si", "Si", "Si", "C", "C", "C", "C", "C", "C", "C", "Si", "Si", "Si", "Si", "Si", "Si", "Si", "C", "C", "C", "C", "C", "C", "C", "Si", "Si", "Si", "Si", "Si", "Si", "Si", "C", "C", "C", "C", "C", "C", "C", "Si", "Si", "Si", "Si", "Si", "Si", "Si", "C", "C", "C", "C", "C", "C", "C", "Si", "Si", "Si", "Si", "Si", "Si", "Si", "C", "C", "C", "C", "C", "C", "C", "Si", "Si", "Si", "Si", "Si", "Si", "Si", "C", "C", "C", "C", "C", "C", "C", "Si", "Si", "Si", "Si", "Si", "Si", "Si", "C", "C", "C", "C", "C", "C", "C", "Si", "Si", "Si", "Si", "Si", "Si", "Re", "Re", "Re", "Re", "Re", "Re", "Re", "Re", "Re", "Re", "Re", "Re", "Re", "Re", "Re", "Re", "Re", "Re", "Re", "Re", "Re", "Re", "Re", "Re", "Re", "Re", "Re", "Re", "Re", "Re", "Re", "Re", "Re", "Re", "Re", "Re"], "cartesian_positions_angstrom": [[-2.013, 2.967, -15.1], [0.019, 4.746, -15.088], [-2.53, 5.606, -15.093], [4.629, 5.628, -14.994], [2.088, 6.485, -15.007], [2.604, 3.872, -15.016], [0.572, 2.035, -15.001], [-0.458, 7.443, -15.025], [-4.628, 3.854, -14.989], [-1.53, 4.445, -12.953], [3.133, 5.326, -12.825], [-2.03, 7.161, -12.926], [1.111, 3.531, -12.931], [-3.65, 2.605, -12.908], [0.508, 6.126, -12.846], [-1.067, 1.854, -12.838], [-4.038, 5.342, -12.836], [-6.164, 3.551, -12.24], [6.068, 5.318, -10.43], [1.555, 2.729, -10.426], [-4.574, 2.608, -10.423], [0.018, 5.356, -10.431], [-3.121, 5.332, -10.431], [-1.532, 2.631, -10.425], [3.067, 5.328, -10.364], [-6.159, 3.551, -9.872], [-0.013, 3.571, -9.782], [-3.062, 3.549, -9.78], [-1.558, 6.201, -9.786], [3.067, 3.558, -9.7], [-1.552, 0.886, -9.699], [1.536, 6.213, -9.701], [-6.158, 3.551, -7.907], [-3.074, 3.545, -7.884], [-0.003, 3.562, -7.885], [-1.553, 6.213, -7.888], [3.07, 3.551, -7.843], [-1.544, 0.888, -7.843], [1.532, 6.216, -7.844], [-1.543, 4.441, -7.254], [-4.622, 4.425, -7.263], [0.008, 1.781, -7.263], [-0.016, 7.112, -7.263], [1.528, 4.439, -7.23], [4.612, 4.436, -7.231], [-3.079, 1.781, -7.229], [0.006, 1.778, -5.358], [1.532, 4.439, -5.346], [-4.619, 4.432, -5.358], [4.614, 4.437, -5.347], [-3.078, 1.78, -5.345], [-1.54, 4.44, -5.356], [-0.008, 7.109, -5.359], [-6.154, 3.552, -4.72], [3.073, 3.547, -4.722], [-3.078, 3.555, -4.72], [-1.537, 6.214, -4.72], [-1.536, 0.889, -4.722], [-0.004, 3.55, -4.72], [1.532, 6.218, -4.721], [-6.152, 3.552, -2.832], [3.076, 3.552, -2.832], [-3.076, 3.552, -2.832], [-1.538, 6.215, -2.832], [-1.538, 0.888, -2.832], [0.0, 3.552, -2.832], [1.538, 6.215, -2.832], [-4.614, 2.664, -2.209], [-3.076, 5.327, -2.209], [-1.538, 2.664, -2.209], [0.0, 5.327, -2.209], [0.0, 0.0, -2.209], [1.538, 2.664, -2.209], [3.076, 5.327, -2.209], [-4.614, 2.664, -0.315], [-3.076, 5.327, -0.315], [-1.538, 2.664, -0.315], [0.0, 5.327, -0.315], [0.0, 0.0, -0.315], [1.538, 2.664, -0.315], [3.076, 5.327, -0.315], [-6.152, 3.552, 0.315], [3.076, 3.552, 0.315], [-3.076, 3.552, 0.315], [-1.538, 6.215, 0.315], [-1.538, 0.888, 0.315], [0.0, 3.552, 0.315], [1.538, 6.215, 0.315], [-6.152, 3.552, 2.203], [3.076, 3.552, 2.203], [-3.076, 3.552, 2.203], [-1.538, 6.215, 2.203], [-1.538, 0.888, 2.203], [0.0, 3.552, 2.203], [1.538, 6.215, 2.203], [0.0, 1.776, 2.826], [1.538, 4.44, 2.826], [-4.614, 4.44, 2.826], [4.614, 4.44, 2.826], [-3.076, 1.776, 2.826], [-1.538, 4.44, 2.826], [0.0, 7.103, 2.826], [0.008, 1.776, 4.715], [1.535, 4.447, 4.715], [-4.618, 4.438, 4.723], [4.614, 4.44, 4.734], [-3.074, 1.782, 4.723], [-1.541, 4.434, 4.715], [0.006, 7.101, 4.722], [-6.159, 3.549, 5.343], [3.062, 3.56, 5.366], [-3.074, 3.561, 5.343], [-1.537, 6.201, 5.364], [-1.524, 0.896, 5.367], [0.001, 3.552, 5.342], [1.546, 6.211, 5.342], [0.001, 3.552, 7.219], [3.046, 3.57, 7.255], [-1.505, 0.907, 7.257], [-1.537, 6.182, 7.25], [-3.144, 3.54, 7.241], [1.562, 6.285, 7.238], [-6.103, 3.5, 7.24], [-4.612, 2.665, 7.841], [3.106, 5.372, 7.867], [0.055, 5.313, 7.852], [-1.551, 2.721, 7.858], [-1.512, 7.944, 7.866], [1.498, 2.625, 7.859], [-3.125, 5.334, 7.865], [3.251, 5.649, 9.709], [-1.34, 7.67, 9.709], [-3.431, 5.335, 9.708], [-1.694, 3.007, 9.706], [0.363, 5.302, 9.697], [1.319, 2.364, 9.708], [4.608, 4.445, 11.426], [0.004, 3.558, 11.432], [-2.08, 1.72, 11.689], [-0.555, 6.259, 11.694], [2.622, 2.654, 11.698], [-2.555, 4.383, 11.703], [1.994, 5.332, 11.704], [0.526, 0.931, 11.702], [-4.624, 2.657, 11.766], [-3.607, 1.484, 13.825], [-4.113, 4.132, 13.887], [-6.164, 2.375, 13.812], [-1.532, 3.239, 13.8], [3.078, 4.156, 13.796], [-1.043, 0.555, 13.869], [0.468, 5.018, 13.852], [-2.098, 5.932, 13.808], [1.012, 2.388, 13.809], [-0.015, 3.528, 16.169], [-2.549, 4.424, 16.115], [-2.065, 1.782, 16.129], [2.55, 2.665, 16.141], [-4.634, 2.642, 16.163], [2.054, 5.31, 16.111], [0.514, 0.89, 16.123], [-0.529, 6.21, 16.113], [4.598, 4.406, 16.202], [0.493, 5.032, 18.235], [-2.072, 5.908, 18.397], [-1.555, 3.234, 18.414], [3.04, 4.138, 18.419], [-4.112, 4.126, 18.278], [-3.612, 1.456, 18.395], [1.009, 2.358, 18.39], [-6.175, 2.353, 18.42], [-1.038, 0.582, 18.235]]}}], "notes_on_the_results": {"notes": ["the search could add or remove atoms at the chemical potentials given, as if from a reservoir, and the interface energy includes what that gained; had the two crystals been their only source, with pure elements left over, the same cells would give 2.18 J/m², or less if those elements reacted in turn"]}, "run_times": ["structure search with the learned potential PET-MAD, 5 runs (69 to 172 atoms): 506 to 1,027 s each on 16 vCPUs (AMD EPYC).", "r²SCAN relaxation in our DFT code, 3 runs (75 to 172 atoms): 121 to 562 s each on 16 vCPUs (AMD EPYC, Intel Xeon).", "r²SCAN single point in our DFT code (164 atoms): 720 s on 16 vCPUs (AMD EPYC).", "r²SCAN single point in our DFT code, 2 runs (75 to 172 atoms): 68 to 391 s each on 16 vCPUs (Intel Xeon)."]}